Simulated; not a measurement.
{"formula": "Y2Cu3AlGe4", "space_group": "P-4m2", "property": "plasma frequency and Fermi velocity", "method": {"name": "r²SCAN", "program": "The DFT code and BoltzTraP2 26.3.1", "known_error": "In our tests on 28 metals, its plasma frequencies missed the measured ones by 13% in the median and were mostly too high, most of all in the magnets Fe and FeSn, at 1.7 and 2.6 times the measured."}, "notes": ["BoltzTraP2 interpolated the bands from 13629 irreducible k-points. The sums over the Fermi surface are at 300 K, without spin–orbit coupling. The plasma frequency is Drude's, unscreened. All electrons are taken to have one mean free path λ, which isn't calculated. Correlations that make electrons heavier are left out."], "structure": {"cell": {"a": 4.076, "c": 10.403}, "sites": [["Y", "2g", 0, 0.5, 0.2588], ["Cu", "1a", 0, 0, 0], ["Cu", "2g", 0, 0.5, 0.6312], ["Al", "1b", 0.5, 0.5, 0], ["Ge", "1c", 0.5, 0.5, 0.5], ["Ge", "1d", 0, 0, 0.5], ["Ge", "2g", 0, 0.5, 0.8551]], "relaxed_in": "r²SCAN", "starting_structure": "a calculated one from the Alexandria database"}, "values": {"plasma_frequency_eV": 2.78, "rms_fermi_velocity_1e5_m_per_s": 6.78, "resistivity_times_mean_free_path_1e-16_ohm_m2": 50.4, "lowest_plasma_frequency_eV": 1.45, "highest_plasma_frequency_eV": 3.25, "resistivity_times_mean_free_path_along_best_axis_1e-16_ohm_m2": 39.7, "resistivity_times_mean_free_path_along_worst_axis_1e-16_ohm_m2": 109}, "ground_state": {"method": "r²SCAN", "program": "dft", "energy_above_hull_meV_per_atom": 47, "magnetic_order": "none"}, "notes_on_the_results": {"notes": ["The plasma frequency is 3.25 eV in the ab plane and 1.45 along c, with a root mean square of 2.78. On their own k-mesh, these sums have 0.11 states per eV and atom at the Fermi level.", "The resistivity times λ is 39.7 × 10⁻¹⁶ Ω m² in the ab plane and 109 along c, with a harmonic mean of 50.4."]}, "run_times": {"this_property": ["r²SCAN single point with band energies (10 atoms, 256 k-points, bands at 50 k-points): 21 s on 4 vCPUs (AMD EPYC).", "r²SCAN single point with band energies, 25 runs (10 atoms, 256 k-points): from 11 s (bands at 126 k-points) to 60 s (bands at 1,363 k-points) on 16 vCPUs (AMD EPYC), summing to 15 min.", "BoltzTraP2, band interpolation and Boltzmann transport, 5 runs (10 atoms, 4 bands): from 4 s (50 irreducible k-points) to 34 s (1,887 irreducible k-points) on 4 vCPUs (AMD EPYC), summing to 61 s.", "BoltzTraP2, band interpolation and Boltzmann transport, 2 runs (10 atoms, 4 bands): 2.3 min (5,049 irreducible k-points) and 18 min (13,629 irreducible k-points) on 32 vCPUs (AMD EPYC).", "Together these used 15 vCPU-hours."]}}